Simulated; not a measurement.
{"formula": "Ca2Si5N8", "space_group": "Cc", "property": "lattice thermal conductivity", "of": {"temperature_K": 300}, "method": {"name": "the phonons' Boltzmann equation with three-phonon, four-phonon and isotope scattering, and wave-like tunnelling between branches, on forces from r²SCAN", "program": "The DFT code, phono3py 4.13 and FourPhonon 1.3, with our own scripts for the force constants", "known_error": "In our test of r²SCAN near 300 K on 44 crystals that are bonded in three dimensions, it lay typically 13% above single crystals' measured values and 50% above polycrystals', and one in ten was off by a factor of 2."}, "notes": ["The crystal is taken as perfectly ordered, and any mixing of its elements on one kind of site, as in a solid solution, would usually lower the conductivity, and greatly if their masses differ widely.", "The conductivity is a mean over directions, for the perfect lattice as it is at 0 K, whether or not that survives to this temperature.", "The force constants were fitted to the forces in 142 randomly displaced supercells, with Born charges found by perturbation theory with r²SCAN.", "The strongest bonds set the cubic forces' share, which says little of a loosely held atom.", "The carriers' medians are weighted by the heat that each mode carries, and that of the free path needn't be the product of the other two. These medians follow whichever modes still carry the heat, so more scattering can raise them.", "Branches are counted from the lowest at each wavevector.", "The phonons' mesh has 210 wavevectors, and a listed mode's share of the heat is that of all its equivalent wavevectors together. The modes nearest Γ also stand for the longer waves that the mesh misses, so their shares, and those of the lowest frequencies, depend on the mesh.", "Tunnelling between branches is in the conductivity, and is left out of the shares of the heat and of the medians.", "The grains' walls are taken to scatter every phonon. The values by axis within one grain have the bulk crystal's tunnelling.", "An element's sites are numbered in the order in which the structure lists them.", "Wavevectors q are in the reciprocal axes of the conventional cell.", "The remaining notes are on the crystal's structure and ground state.", "The gap in r²SCAN is typically 20 to 30% too narrow, by our tests."], "values": {"conductivity_W_per_m_K": 6.2, "conductivity_by_axis_W_per_m_K": {"a": 7.1, "b": 4.5, "c": 7.4}, "principal_conductivities_W_per_m_K": [4.5, 6.7, 7.5], "isotopically_pure_conductivity_W_per_m_K": 6.3, "conductivity_in_100_nm_grains_W_per_m_K": 3.9, "conductivity_by_axis_within_one_100_nm_grain_W_per_m_K": {"a": 4.3, "b": 3.2, "c": 4.4}, "frequency_below_which_heat_is_carried_in_100_nm_grains_cm-1": {"50%": 118, "90%": 518}, "percent_of_heat_by_the_lowest_three_branches_in_100_nm_grains": 48, "lattice_thermal_diffusivity_mm2_per_s": 3.0, "isochoric_heat_capacity_MJ_per_m3_K": 2.07, "heat_carriers": {"median_free_path_nm": 74, "median_speed_km_per_s": 4.7, "median_lifetime_ps": 13, "percent_of_heat_capacity_that_carries_half_the_heat": 0.3}, "frequency_below_which_heat_is_carried_cm-1": {"50%": 80, "90%": 407}, "percent_of_heat_by_frequency_cm-1": {"0 to 100": 67, "100 to 200": 11, "200 to 300": 6, "300 to 400": 6, "400 to 500": 4, "500 to 600": 3, "over 600": 4}, "percent_of_heat_by_branch": {"1": 19, "2": 31, "3": 19, "4": 2, "5": 1, "6": 1, "7 to 90": 26}, "modes_that_carry_the_most_heat": [{"branch": 3, "at": "q = (1/3, 0, −1/5)", "equivalent_wavevectors": 2, "frequency_cm-1": 88, "speed_km_per_s": 9.2, "lifetime_ps": 19, "percent_of_heat": 5.6}, {"branch": 3, "at": "q = (0, 0, 1/5)", "equivalent_wavevectors": 2, "frequency_cm-1": 68, "speed_km_per_s": 8.1, "lifetime_ps": 25, "percent_of_heat": 5.2}, {"branch": 3, "at": "q = (1/3, 0, 0)", "equivalent_wavevectors": 2, "frequency_cm-1": 85, "speed_km_per_s": 9.4, "lifetime_ps": 15, "percent_of_heat": 4.5}, {"branch": 1, "at": "q = (1/3, 0, −1/5)", "equivalent_wavevectors": 2, "frequency_cm-1": 48, "speed_km_per_s": 5.3, "lifetime_ps": 44, "percent_of_heat": 4.4}, {"branch": 2, "at": "q = (0, 0, 1/5)", "equivalent_wavevectors": 2, "frequency_cm-1": 43, "speed_km_per_s": 5.8, "lifetime_ps": 42, "percent_of_heat": 4.4}, {"branch": 2, "at": "q = (0, 1/7, 1/5)", "equivalent_wavevectors": 4, "frequency_cm-1": 62, "speed_km_per_s": 5.0, "lifetime_ps": 26, "percent_of_heat": 4.2}, {"branch": 2, "at": "q = (0, 1/7, 0)", "equivalent_wavevectors": 2, "frequency_cm-1": 49, "speed_km_per_s": 5.2, "lifetime_ps": 36, "percent_of_heat": 3.9}, {"branch": 2, "at": "q = (1/3, 0, 0)", "equivalent_wavevectors": 2, "frequency_cm-1": 44, "speed_km_per_s": 5.0, "lifetime_ps": 42, "percent_of_heat": 3.8}], "heat_capacity_weighted_anharmonic_linewidth_percent_of_frequency": 1.3, "cubic_forces_at_classical_thermal_displacements_percent_of_harmonic": 12, "four_phonon_percent_of_heat_carrying_phonons_scattering": 9, "tunnelling_percent_of_conductivity": 11}, "structure": {"cell": {"a": 14.338, "b": 5.599, "c": 9.679, "beta": 111.99}, "sites": [["Ca", "4a", 0, 0.2361, 0], ["Ca", "4a", 0.1093, 0.2464, 0.6957], ["Si", "4a", 0.0571, 0.1941, 0.3511], ["Si", "4a", 0.2538, 0.0034, 0.061], ["Si", "4a", 0.2552, 0.2904, 0.3159], ["Si", "4a", 0.3549, 0.4977, 0.124], ["Si", "4a", 0.3618, 0.208, 0.866], ["N", "4a", 0.1283, 0.0098, 0.4944], ["N", "4a", 0.1306, 0.3437, 0.271], ["N", "4a", 0.2949, 0.258, 0.1677], ["N", "4a", 0.295, 0.017, 0.4138], ["N", "4a", 0.3027, 0.2476, 0.6737], ["N", "4a", 0.3331, 0.4859, 0.9329], ["N", "4a", 0.4803, 0.4968, 0.7155], ["N", "4a", 0.4861, 0.1395, 0.9275]], "relaxed_in": "r²SCAN", "starting_structure": "a calculated one from the Materials Project"}, "ground_state": {"method": "r²SCAN", "program": "dft", "energy_above_hull_meV_per_atom": 0, "magnetic_order": "none"}, "notes_on_the_results": {"notes": ["The direction of the lowest principal value lies along b.", "The conductivity would be 10% higher without four-phonon scattering, and unchanged in the relaxation-time approximation.", "Our own correction for the longest sound waves, which phono3py's mesh samples poorly, gives 19% of the conductivity.", "Tunnelling isn't calculated again for the mean values without four-phonon scattering, with one isotope of each element and in grains, but is held at 0.69 W/(m K).", "By the fitted force constants, the lowest optical mode at Γ is 101 cm⁻¹, with 44% of its kinetic energy on Ca (31% on Ca1 and 12% on Ca2), 37% on N and 19% on Si; and the lowest mode of the waves that double the cell, at the zone-boundary point q = (1, 0, 0), is 81 cm⁻¹, with 46% of its kinetic energy on Si (13% on Si2 and 11% on Si5) and 44% on N (12% on N4 and 11% on N3).", "A separate calculation of its harmonic spectrum, by frozen waves, found no imaginary mode at its own wavevectors."]}, "run_times": {"this_property": ["Drawing of randomly displaced supercells: 6 s on 4 vCPUs (AMD EPYC).", "r²SCAN single point, 146 runs: from 8 s (90 atoms, 4 k-points) to 41 s (150 atoms, 6 k-points) on 16 vCPUs, summing to 43 min.", "r²SCAN DFPT permittivity and Born charges with their ground state (30 atoms, 30 k-points, further k-points of its own for the field's response): 28 s on 16 vCPUs (AMD EPYC).", "phono3py and FourPhonon, phonon Boltzmann transport with three-phonon scattering and randomly sampled four-phonon processes, after a fit of force constants to given forces (30 atoms, 210 three-phonon q-points): 22 min on 32 vCPUs (AMD EPYC).", "Together these used 23 vCPU-hours."]}}